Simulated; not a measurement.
{"formula": "BaZn(CO3)F2", "space_group": "P6_3/m", "property": "refractive index and optical absorption", "method": {"name": "r²SCAN by independent particles, moved to HSE06's gap, without excitons, local fields, phonons or spin–orbit coupling", "program": "dft", "known_error": "In our tests on 54 crystals with direct gaps over 1.2 eV, it missed the refractive index measured below the gap by 3% on average, while Abbe numbers were about a quarter too high, and absorption near the edge was often only half the measured."}, "notes": ["The onsets share the error of HSE06's gap. In our tests on 19 crystals other than halides to which it gave over 6 eV, HSE06 missed the measured gap, mostly an edge of absorption, by 0.65 eV on average, and was usually too narrow.", "The remaining notes are on the crystal's structure and ground state.", "The gap in r²SCAN is typically 20 to 30% too narrow, by our tests."], "values": {"refractive_index_at_long_wavelengths": 1.65, "electronic_permittivity": 2.71, "refractive_index_at_589_nm": 1.66, "refractive_index_at_589_nm_by_polarisation": {"across c": 1.69, "along c": 1.59}, "birefringence_at_long_wavelengths": 0.095, "birefringence_at_589_nm": 0.099, "abbe_number": 75, "onset_of_direct_absorption_at_1_per_μm_eV": 7.75, "onset_above_band_gap_eV": 0.6, "onset_of_direct_absorption_at_10_per_μm_eV": 8.71, "direct_absorption_at_589_nm_per_μm": 0, "efficiency_of_an_ideal_solar_cell_0.5_μm_thick_by_direct_absorption_percent": 0.0}, "structure": {"cell": {"a": 4.852, "c": 9.816}, "sites": [["Ba", "2b", 0, 0, 0], ["Zn", "2c", "1/3", "2/3", 0.25], ["C", "2d", "2/3", "1/3", 0.25], ["O", "6h", 0.3777, 0.1035, 0.25], ["F", "4f", "1/3", "2/3", 0.0457]], "relaxed_in": "r²SCAN", "starting_structure": "a measured one from the Crystallography Open Database"}, "ground_state": {"method": "r²SCAN", "program": "dft", "energy_above_hull_meV_per_atom": 0, "magnetic_order": "none"}, "notes_on_the_results": {"notes": ["Every transition is moved up by 1.41 eV, which makes the least direct gap 7.20 eV, as in HSE06. The band gap in HSE06 is 7.15 eV, and without phonons nothing is absorbed between the two.", "The transition across r²SCAN's least direct gap, at Γ, is forbidden or nearly so: its Kane energy 2|p|²/m is under 0.01 eV. The first transition at that point whose mean Kane energy is 1 eV or more lies 1.01 eV higher.", "Direct absorption that is under 1 per μm, but can still matter in a thick piece, begins at the least direct gap of 7.20 eV.", "Some polarisation reaches 1 per μm at 7.60 eV, and at 7.82 eV all of them do, a spread of 0.22 eV. By axis, it is first reached at 7.82 eV across c and 7.60 eV along c.", "Up to 14 eV, the mean ε₂, smoothed, has peaks of 5.5 at 9.2 eV and 2.6 at 11.7 eV."]}, "run_times": {"this_property": ["HSE06 single point with band energies (16 atoms, 32 k-points, bands at 1 k-point): 24 s on 16 vCPUs (Intel Xeon).", "r²SCAN single point with independent-particle optics, 2 runs (16 atoms, 108 k-points): 15 s (1 k-point for the optics, 42 empty bands) and 12 min (58 empty bands) on 4 vCPUs (AMD EPYC).", "Together these used 54 vCPU-minutes."]}}